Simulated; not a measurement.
{"formula": "La3AlO6", "space_group": "Cmc2_1", "property": "point defect", "of": {"defect": "Mg on La's site", "site": ["La", "8b", 0.1929, 0.3924, 0.0357]}, "method": {"name": "r²SCAN supercell at one k-point, searched from several starting structures in PBEsol, corrected for its size, and set against HSE06's band edges", "program": "VASP 6.6.1, with our DFT code for the band edges and the permittivity, and pydefect 0.10.1 for the correction", "known_error": "Twenty-four acceptors' levels were 0.26 eV from measured ones on average, and mostly too deep; formation energies were 0.5 eV off for Schottky and Frenkel pairs, nearly all in halides, and a like calculation of neutral oxygen vacancies was 0.8 eV off."}, "notes": ["This Mg has no valence electron left to give once the defect's charge is −1, so at +1 the further holes are on the host's atoms. Only the nearest neighbours are listed, so longer bonds may be left out. HSE06 often makes so wide a gap too narrow, by a few tenths of an eV or, in the widest, by over 2 eV, so levels may lie further from one edge or both than is given, and one just inside the true gap may be missed. The edges' error also passes into the formation energies of charged states, and of those with a shallow or localised carrier.", "The remaining notes are on the crystal's structure and ground state.", "The gap in r²SCAN is typically 20 to 30% too narrow, by our tests."], "caution": "Some of these results are doubtful; see the notes after them.", "structure": {"cell": {"a": 9.367, "b": 11.782, "c": 5.637}, "sites": [["La", "4a", 0, 0.1062, 0], ["La", "8b", 0.1929, 0.3924, 0.0357], ["Al", "4a", 0, 0.307, 0.5763], ["O", "4a", 0, 0.2875, 0.2642], ["O", "4a", 0, 0.4487, 0.6876], ["O", "8b", 0.147, 0.2418, 0.726], ["O", "8b", 0.159, 0.0107, 0.2715]], "relaxed_in": "r²SCAN", "starting_structure": "a calculated one from the Materials Project"}, "values": {"host_band_gap_eV": 5.8, "stable_charges": [1, -1], "further_charges_may_be_stable": true, "transition_levels": [{"charges": "+1/-1", "above_valence_band_eV": 1.35, "below_conduction_band_eV": 4.45}], "formation_energy_with_fermi_level_at_valence_band_top_eV": {"+1": 0.89, "0": 2.42, "-1": 3.59}, "formation_energy_with_fermi_level_in_mid_gap_eV": 0.69, "growth_for_these_energies": {"favours_the_defect": "most", "chemical_potentials_from_elements_at_0_K_eV": {"Mg": -4.85, "La": -7.56}, "in_equilibrium_with": ["the phases into which the crystal would decompose, in its place", "O₂ gas at 1000 K and 1 bar", "solid La₂O₃ from the Materials Project", "solid MgO from the Materials Project"]}, "capture_of_a_carrier": {"charge_before": 0, "captures": "electron", "zero_phonon_line_eV": 4.63, "relaxation_energy_eV": 1.66, "mean_phonon_energy_meV": 54, "huang_rhys_factor": 30.7, "classical_barrier_to_nonradiative_capture_eV": 1.32, "emission_peak_if_radiative_eV": 2.97, "emission_width_at_300_K_eV": 0.8}}, "ground_state": {"method": "r²SCAN", "program": "our DFT code", "energy_above_hull_meV_per_atom": 23, "magnetic_order": "none"}, "notes_on_the_results": {"notes": ["Charges from +3 to −1 were calculated, in a supercell of 80 atoms whose images lie 10.9 Å apart. There, at one mean-value k-point, away from Γ, VASP relaxed 16 defect structures with PBEsol, and then, with r²SCAN, the best at each charge that the defect held. A relaxation stops, often at its first step in the second functional, once it is predicted to gain under 4 meV more in the first or 8 meV in the second, and that gain is counted. One that runs out of steps may have up to 50 meV left. The size correction (after Kumagai and Oba) uses a static permittivity of 16.1 to 18.8 by axis. Of two sites it is on the one that is lowest at a charge of −1, by 0.62 eV in PBEsol. Its other charges were started only there, and on another site its levels may differ.", "Aligned by the mean electrostatic potential, HSE06's valence-band top lies 0.68 eV below r²SCAN's, and its conduction-band bottom 0.38 eV above r²SCAN's, whose gap is 4.73 eV with the supercell's settings. Unless it is said below, a deep level stays put while those edges move, so its depth changes by that edge's shift.", "The level (+1/−1) takes more than one electron at once (negative U), and there the charge 0 lies 0.18 eV higher.", "At a charge of −1, it has 5 O at 2.01 to 2.70 Å, where La had 7 O at 2.33 to 2.75 Å (of which 2 O are now 3.36 to 3.66 Å away), and lies 0.6 Å off the site. At a charge of +1, it has 5 O at 1.97 to 2.31 Å, where La had 7 O at 2.33 to 2.75 Å (of which 2 O are now 3.37 to 3.62 Å away), and lies 0.7 Å off the site, and one O atom has moved 1.0 Å towards the defect's site, and two O have formed a bond of 1.51 Å. At a charge of +2, with one unpaired electron and 70% of the atoms' spin on three O, it has 5 O at 1.95 to 2.30 Å, where La had 7 O at 2.33 to 2.75 Å (of which 2 O are now 3.33 to 3.62 Å away), and lies 0.8 Å off the site, and one O atom has moved 1.0 Å towards the defect's site, and two O have formed a bond of 1.41 Å.", "These energies put the crystal 23 meV per atom above its competing phases of other formulas, which is within the functional's error, so it is taken as level with them, which narrows the chemical potentials' range or fixes them.", "At a charge of 0 the defect can capture an electron from the conduction-band bottom, which frees 4.63 eV. The atoms then move, by 3.2 amu^½ Å in mass-weighted distance, and give 1.66 eV to phonons, so the emission peaks at 2.97 eV. Of that relaxation, 0.36 eV is the correction for the cell's size, mostly for the ions' polarisation beyond it. The motion and its forces are only those within the cell. By the forces that set off that motion, the phonons' mean energy is 54 meV, and so the Huang–Rhys factor is 31. That makes the band 0.71 eV wide at half its height in the cold, and 0.80 eV at 300 K. The two states' parabolas cross 1.3 eV up, which is the classical barrier to capture without light. Any error in HSE06's gap passes into these energies. This capture is at the level (0/−1), 1.17 eV above the valence-band top and 4.63 eV below the conduction-band bottom. That isn't among the levels above, since the state at a charge of 0 misses being stable by 0.18 eV where it comes nearest. In that state, with one unpaired electron and 91% of the atoms' spin on two O, it has 5 O at 2.00 to 2.24 Å, where La had 7 O at 2.33 to 2.75 Å (of which 2 O are now 3.34 to 3.62 Å away), and lies 0.6 Å off the site. Stiff modes rule the phonons' mean energy, so the Huang–Rhys factor is a lower bound. In our tests in GaN, this method's emission peaks were 0.15 to 0.9 eV too low.", "Much of the conduction-band bottom lies on La, whose 4f levels r²SCAN misplaces, so the defect's levels are less sure than usual.", "At a charge of +2 the last hole lies on the host, is repelled by the defect, and is bound by less than the valence-band top moves from r²SCAN to HSE06, so that charge isn't counted. Whether a charge more positive than +1 is stable isn't known, since that turns on an energy that this method can't give.", "These numbers aren't settled, and are only for information. With the Fermi level at the valence-band top, the formation energy came out at 0.33 eV at a charge of +2. Counted from the valence-band top, the runs put the level (+2/+1) at 0.56 eV.", "O₂ is taken as no richer than at 1000 K and 1 bar, and all else is at 0 K. With the Fermi level less than 2.21 eV below the conduction-band bottom its energy is below zero, so it would form until it had pushed the Fermi level back."]}, "run_times": {"this_property": ["Our DFT code, r²SCAN single point (20 atoms, 32 k-points): 15 s on 4 vCPUs (AMD EPYC).", "Our DFT code, HSE06 single point (20 atoms, 16 k-points): 80 s on 16 vCPUs (AMD EPYC).", "Our DFT code, r²SCAN single point with band energies (20 atoms, 54 k-points, bands at 4 k-points): 22 s on 4 vCPUs (AMD EPYC).", "Our DFT code, r²SCAN DFPT Γ-point phonons, permittivity and Born charges with their ground state (20 atoms, 32 k-points, further k-points of its own for the field's response): 48 s on 16 vCPUs (AMD EPYC).", "pydefect, finite-size charge corrections, 18 runs: 2 to 3 s each on 4 vCPUs (AMD EPYC), summing to 46 s.", "Its runs, timed or not, include those on the perfect crystal, and any on an element, but not those behind its hull of competing phases."]}}